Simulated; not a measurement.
{"formula": "Ca3SbP", "space_group": "Pmma", "property": "orbital make-up of the electronic states", "method": {"name": "r²SCAN+rVV10, with Löwdin's projections of the states", "program": "our DFT code", "known_error": "In our tests on 61 crystals, our DFT code and VASP agreed within 0.05 eV on a centre and 1 point on a share nine times in ten, but another choice of orbitals often changes a share by 10 to 60% of itself, and typically moves a centre by 0.1 eV, or by 0.3 for an early metal's d and 0.7 for a metal's p."}, "notes": ["Our DFT code projects the states on free atoms' orbitals, made orthogonal by Löwdin's method, and our own script averages over energy, so counts and shares are approximate.", "A shell's centre is the mean energy of the middle 80% of its filled states, over all its element's atoms, and its marks are the means around their 10% and 90% points. Its count includes its share of the bonds, so a formally empty shell has one too.", "Energies are from the Fermi level, and states are counted down to −17 eV. A shell may have gaps between its marks, so its centre is a mean and needn't be a level. Weight in a distant band can pull a mark far out, and the centre too.", "Densities of states are of both spins, and are converged to about 5%, except beside narrow peaks and in dips. Those at the Fermi level are averaged over about 0.1 eV, so beside a steep edge they take in its tail.", "The rest of the states lies in shells that aren't named, such as most elements' outer s, or in no orbital, as between the atoms. Most metals' empty p shells aren't projected on, so their neighbours' counts and shares take in part of that weight.", "The empty d shell of Ca is projected on for the shares, and not for the counts.", "The d shell of Ca is wide enough to take in part of the neighbours' states, so its weight at the Fermi level can be too high.", "These states are calculated without spin–orbit coupling, which would split Sb 5p."], "caution": "The crystal's structure or ground state is in some doubt; see the notes after the results.", "values": {"filled_shells": {"Sb 5s": {"electrons_per_atom": 1.8, "centre_eV": -9.0, "lower_mark_eV": -9.2, "upper_mark_eV": -8.2}, "Sb 5p": {"electrons_per_atom": 4.9, "centre_eV": -2.12, "lower_mark_eV": -3.4, "upper_mark_eV": -1.1}, "P 3p": {"electrons_per_atom": 5.0, "centre_eV": -2.3, "lower_mark_eV": -3.3, "upper_mark_eV": -1.5}}, "states_at_the_fermi_level_per_eV_per_atom": 0.022, "mean_states_per_eV_per_atom_in_ranges_from_the_fermi_level": {"−1.5 to 0 eV": 0.29, "−0.3 to 0 eV": 0.024, "0 to 0.3 eV": 0.043, "0 to 1.5 eV": 0.36}, "shares_at_the_fermi_level_percent": {"Ca 3d": 48, "Sb 5p": 27, "P 3p": 10, "Sb 5s": 1, "the rest": 15}, "states_at_the_fermi_level_per_eV_per_atom_of_its_element": {"Ca 3d": 0.017, "Sb 5s": 0.001, "Sb 5p": 0.029, "P 3p": 0.011}}, "structure": {"cell": {"a": 6.565, "b": 5.324, "c": 8.377}, "sites": [["Ca", "2a", 0, 0, 0], ["Ca", "2e", 0.25, 0, 0.3771], ["Ca", "2f", 0.25, 0.5, 0.7659], ["Sb", "2f", 0.25, 0.5, 0.162], ["P", "2e", 0.25, 0, 0.7061]], "relaxed_in": "r²SCAN+rVV10", "starting_structure": "a calculated one from the Alexandria database"}, "ground_state": {"method": "r²SCAN+rVV10", "program": "our DFT code", "energy_above_hull_meV_per_atom": 57, "magnetic_order": "none"}, "notes_on_the_results": {"notes": ["Within 1.5 eV of the Fermi level the density of states, per eV and atom and averaged over about 0.1 eV, is highest (1.13) at −1.20 eV. It stays above half of that from −1.33 to −1.02 eV. Within 1.5 eV of the Fermi level it is lowest (0.012) at −0.05 eV.", "The remaining notes are on the crystal's structure and ground state.", "The crystal lies 57 meV per atom above another structure of this formula, one from Alexandria in space group Pnma.", "The ground state's bands, in r²SCAN+rVV10, touch or overlap only slightly, and that functional can close a real gap."]}, "run_times": {"this_property": ["Our DFT code, r²SCAN+rVV10 single point with density of states, 2 runs (10 atoms, 210 k-points, 1,040-point k-mesh for the density of states): 45 to 60 s each on 16 vCPUs (Intel Xeon).", "Of these, the runs added for the analysis of the shells (methods run: r²SCAN+rVV10) used 12 vCPU-minutes.", "Of these, the runs added for the analysis of the Fermi level (methods run: r²SCAN+rVV10) used 16 vCPU-minutes.", "A calculation may also rest on runs that weren't added for it."]}}